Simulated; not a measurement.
{"formula": "YMnInS3", "space_group": "Pnma", "property": "effective masses", "method": {"name": "r²SCAN+rVV10 without spin–orbit coupling or phonons, as the bare bands' conductivity masses, averaged over each edge's carriers at 300 K", "program": "The DFT code and BoltzTraP2 26.3.1", "known_error": "We have no test on magnets, whose masses depend strongly on the functional."}, "notes": ["The layers lie in the bc plane.", "A carrier's mass is the harmonic mean over directions.", "The distance to the next band is the least at one k-point, among the states within 0.1 eV of the edge.", "Spin–orbit coupling on its heavy atoms can change the masses markedly.", "The moments are held in their order, which a real crystal may have lost at 300 K. Another order, even of nearly the same energy, can halve or double a heavy mass.", "Coordinates of k are in the reciprocal axes of the conventional cell.", "The remaining notes are on the crystal's structure and ground state.", "Without a U, the gap in r²SCAN+rVV10 of a compound with moments on an open d shell can be several times too narrow.", "r²SCAN+rVV10 can choose the wrong magnetic order, or give one to a crystal that really has none."], "values": {"electron_mass_mₑ": 2.0, "electron_masses_by_direction_mₑ": {"along c": 1.3, "along b": 2.0, "along a": 3.6}, "electron_mass_within_layers_mₑ": 1.6, "electron_density_of_states_mass_mₑ": 1.9, "effective_density_of_conduction_states_at_300_K_per_cm3": 6.4e+19, "conduction_bottom_at": "zone-boundary point k = (0, 0.5, 0)", "distance_to_the_next_conduction_band_of_its_spin_eV": 0.0, "hole_mass_mₑ": 1.1, "hole_masses_by_direction_mₑ": {"along a": 0.89, "along b": 1.0, "along c": 1.7}, "hole_mass_within_layers_mₑ": 1.3, "hole_density_of_states_mass_mₑ": 1.3, "effective_density_of_valence_states_at_300_K_per_cm3": 3.5e+19, "valence_top_at": "Γ", "distance_to_the_next_valence_band_of_its_spin_eV": 0.0}, "structure": {"cell": {"a": 13.666, "b": 3.956, "c": 10.922}, "sites": [["Y", "4c", 0.0251, 0.25, 0.1545], ["Mn", "4c", 0.4648, 0.25, 0.9086], ["In", "4c", 0.2455, 0.25, 0.4717], ["S", "4c", 0.1015, 0.25, 0.9262], ["S", "4c", 0.3567, 0.25, 0.7364], ["S", "4c", 0.4327, 0.25, 0.1207]], "relaxed_in": "r²SCAN+rVV10", "starting_structure": "a calculated one from the Open Quantum Materials Database"}, "ground_state": {"method": "r²SCAN+rVV10", "program": "dft", "energy_above_hull_meV_per_atom": 96, "magnetic_order": "antiferromagnetic"}, "run_times": {"this_property": ["r²SCAN+rVV10 single point with band energies, 6 runs (24 atoms, 72 k-points, spin-polarised): from 76 s (bands at 28 k-points) to 7.5 min (bands at 320 k-points) on 16 vCPUs (Intel Xeon), summing to 26 min.", "BoltzTraP2, band interpolation and Boltzmann transport (24 atoms, 18 bands, 466 irreducible k-points): 18 s on 4 vCPUs (AMD EPYC).", "Together these used 7.0 vCPU-hours."]}}